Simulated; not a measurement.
{"material": "amorphous In₁₈Sb₆Se₇₆", "nominal_atomic_percent": {"In": 18.0, "Sb": 6.0, "Se": 76.0}, "how_its_cells_were_made": "A learned potential (a NEP) cooled 6 melts of about 100 atoms (starting temperature 1200 K) at 0.7 to 6.3 K/ps, under 0.3 GPa, and another, PET-MAD, annealed them. VASP, in r²SCAN+rVV10 without spin, then relaxed each glass's atoms and volume at 0 K. The melts were cooled under a load, which was chosen to bring six trial glasses near their measured densities. So fast a quench leaves more disorder than a real glass has, and the composition may really crystallise or unmix.", "cell": "Number 3 of 6. One cell's values scatter about the glass's.", "atoms_in_the_cell": {"In": 18, "Sb": 6, "Se": 76}, "structure": {"method": "A learned potential's quench, last relaxed in r²SCAN+rVV10 by our DFT code.", "cubic_cell_side_angstrom": 14.165, "positions_angstrom": {"In": [[0.09, 6.65, 11.4], [13.35, 10.26, 11.96], [0.27, 11.18, 6.18], [9.89, 11.73, 12.1], [8.8, 2.62, 6.9], [4.82, 1.69, 6.67], [7.86, 8.77, 11.55], [13.44, 7.71, 4.73], [5.52, 12.14, 11.96], [10.63, 10.65, 5.56], [1.56, 8.39, 1.54], [5.68, 8.8, 8.35], [8.77, 6.69, 2.54], [6.94, 9.56, 4.84], [7.86, 10.35, 1.38], [4.05, 12.12, 5.92], [3.01, 8.55, 5.03], [7.69, 13.38, 5.98]], "Sb": [[9.27, 1.66, 12.98], [1.73, 5.21, 3.53], [11.81, 13.79, 6.81], [3.89, 12.13, 1.59], [1.21, 0.63, 8.08], [12.14, 13.25, 0.52]], "Se": [[7.1, 0.97, 7.95], [9.77, 12.3, 7.49], [12.39, 2.97, 5.91], [5.9, 3.87, 3.28], [6.71, 8.23, 2.43], [9.47, 1.02, 4.76], [3.84, 2.42, 0.58], [4.81, 4.09, 5.23], [1.67, 13.35, 5.04], [9.42, 9.52, 13.65], [11.77, 5.32, 5.51], [1.15, 10.12, 10.37], [6.41, 11.15, 7.03], [10.82, 7.79, 10.89], [7.72, 11.32, 10.69], [12.66, 9.26, 6.72], [7.86, 4.98, 6.26], [8.44, 3.76, 11.38], [13.51, 12.51, 8.36], [5.28, 8.52, 12.14], [2.95, 4.53, 8.32], [10.61, 3.18, 8.73], [3.47, 6.94, 2.73], [8.82, 2.81, 1.45], [13.85, 6.45, 2.32], [1.97, 7.33, 13.11], [1.1, 12.62, 2.83], [4.46, 9.93, 10.47], [9.64, 5.87, 0.26], [12.07, 10.73, 1.28], [12.43, 12.73, 12.11], [11.28, 1.13, 9.7], [11.62, 6.05, 7.73], [2.94, 12.75, 12.56], [6.39, 5.28, 9.26], [12.33, 7.88, 12.77], [6.79, 4.31, 12.95], [0.95, 0.59, 1.76], [11.16, 9.98, 10.12], [7.59, 6.52, 13.45], [3.25, 10.08, 0.21], [4.73, 3.23, 9.17], [3.58, 13.8, 8.19], [13.3, 4.4, 10.61], [10.61, 8.12, 3.77], [7.92, 7.6, 9.13], [11.62, 2.44, 2.58], [8.36, 4.49, 4.03], [0.96, 1.22, 10.66], [13.59, 2.31, 4.03], [6.31, 12.18, 0.4], [2.98, 0.8, 11.67], [1.39, 6.46, 5.85], [5.45, 14.11, 4.69], [6.6, 1.29, 13.32], [2.6, 10.2, 7.11], [8.56, 11.46, 3.76], [12.09, 1.91, 13.09], [9.34, 0.22, 10.65], [12.37, 3.49, 0.62], [6.16, 0.47, 11.2], [0.73, 8.02, 9.32], [9.57, 13.33, 0.21], [0.84, 9.71, 3.79], [8.02, 1.12, 2.81], [2.16, 2.84, 6.72], [13.76, 5.17, 8.44], [3.56, 5.63, 13.07], [2.95, 1.65, 2.57], [4.51, 10.63, 3.7], [12.32, 12.47, 4.61], [5.37, 7.68, 5.98], [4.46, 6.51, 9.62], [9.3, 8.3, 5.79], [0.12, 10.5, 0.38], [2.19, 4.08, 0.1]]}}, "density": {"method": "The volume that VASP's r²SCAN+rVV10 gave after the learned potential's quench.", "known_error": "It was about 4% under the measured density in 32 chalcogenide glasses and films.", "g_per_cm3": 5.14}, "thermal_conductivity": {"method": "Calculated by the harmonic theory of Allen and Feldman, in r²SCAN+rVV10 without spin, by our plane-wave PAW DFT code. That relaxed the cell's atoms again at its volume, to 0.003 eV/Å, and found its force constants by perturbation theory, at 300 eV and Γ. They were interpolated to 4×4×4 wavevectors. The long-ranged forces of the Born charges are left out in this cell, where the filled and empty levels at that k-point, which may be a defect's, lie within 0.5 eV, and the levels there are smeared by 0.05 eV. A mode's diffusivity sums its couplings to the others by the heat flux, and we gave that sum's delta function a Gaussian's standard deviation of 0.37 meV, which is four spacings of the lower half of the modes. The modes have Bose–Einstein statistics, and the structure is frozen at every temperature. Anharmonicity, the long free paths of sound waves, any electrons' heat and a film's interfaces are left out.", "known_error": "It usually reads low, and it failed its check on changes. For about 35 chalcogenide glasses and films at room temperature, it gave a median of about 0.75 of the measured value, and 0.6 to 1.15 for eight in ten. Most bulk selenides read about 0.7, as did Ge₂Sb₂Te₅, the best-measured film, while one laboratory's films and two Te-rich glasses mostly read high. It followed the changes among bulk Ge–Ga–Se glasses, but among like tellurides it did worse than assuming none. Other temperatures are unchecked, and many such glasses soften or crystallise below 600 K.", "cautions": ["Some of these results are doubtful; see the notes after them."], "at_300_k_w_per_m_k": 0.179, "along_x_y_and_z_at_300_k_w_per_m_k": [0.187, 0.193, 0.158], "by_temperature_w_per_m_k": {"100 K": 0.162, "150 K": 0.172, "200 K": 0.176, "250 K": 0.178, "300 K": 0.179, "400 K": 0.18, "500 K": 0.181, "600 K": 0.181}, "notes_on_the_results": {"cautions": ["In this cell, some interpolated modes away from Γ are imaginary, and are left out."]}}, "notes_on_the_results": {"remarks": ["4 of the 6 melts showed Bragg peaks at first, and ended amorphous only when cooled again, faster."]}, "run_times": ["r²SCAN+rVV10 relaxation, perturbation theory and Allen–Feldman sums in our DFT code (100 atoms): 1,033 s on 16 vCPUs (AMD EPYC)."]}